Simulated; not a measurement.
{"material": "amorphous Zr₇₅Ba₂₅ oxide", "nominal_atomic_percent": {"Ba": 9.09, "O": 63.64, "Zr": 27.27}, "how_its_cells_were_made": "The learned potential PET-MAD-S 1.6 cooled 6 melts of about 99 atoms (starting temperature 3700 to 4500 K) at 82 to 98 K/ps, with its pressure corrected to DFT's, to 45% of their starting temperature, and then to 300 K in a few ps. VASP, in r²SCAN+rVV10 without spin, then relaxed each glass's atoms and volume at 0 K. Springs kept the hot anions from pairing. So fast a quench leaves more disorder than a real glass has, and the composition may really crystallise or unmix.", "cell": "Number 1 of 6. One cell's values scatter about the glass's.", "atoms_in_the_cell": {"Ba": 9, "O": 63, "Zr": 27}, "structure": {"method": "A learned potential's quench, last relaxed in r²SCAN+rVV10 by our DFT code.", "cubic_cell_side_angstrom": 11.254, "positions_angstrom": {"Ba": [[0.42, 2.43, 2.23], [3.58, 6.14, 7.68], [7.65, 8.09, 2.68], [4.43, 3.64, 3.49], [5.37, 0.97, 11.22], [7.35, 0.24, 7.91], [0.03, 4.78, 5.37], [8.3, 0.71, 2.43], [1.6, 0.1, 11.12]], "O": [[6.92, 7.86, 5.16], [7.81, 3.15, 8.63], [7.9, 5.73, 1.17], [2.25, 3.74, 9.22], [1.75, 6.69, 5.55], [8.1, 8.54, 0.01], [2.98, 8.71, 9.65], [8.8, 4.32, 6.2], [10.66, 8.63, 5.67], [0.88, 10.77, 6.3], [4.93, 4.58, 9.65], [10.82, 4.94, 8.04], [10.98, 10.65, 9.4], [2.56, 6.49, 11.04], [1.5, 10.42, 2.5], [11.19, 0.77, 4.22], [9.64, 9.68, 3.35], [8.2, 9.23, 8.71], [0.05, 6.11, 10.71], [8.85, 6.84, 7.11], [8.25, 0.35, 5.01], [3.62, 1.21, 6.21], [5.33, 9.96, 4.02], [9.68, 10.47, 7.14], [8.96, 6.11, 4.02], [10.3, 10.58, 0.9], [6.93, 4.58, 3.98], [0.72, 8.03, 7.91], [9.26, 2.83, 1.19], [5.34, 10.45, 6.65], [5.51, 7.29, 10.97], [10.19, 7.4, 1.44], [1.07, 7.55, 2.89], [2.76, 0.27, 8.82], [3.86, 7.95, 2.28], [1.2, 4.13, 0.38], [6.06, 1.55, 3.45], [10.21, 8.12, 9.76], [8.22, 0.55, 10.51], [9.67, 1.75, 6.87], [2.39, 5.3, 2.65], [9.41, 4.58, 10.21], [6.87, 3.2, 11.24], [9.18, 2.86, 3.8], [1.23, 2.03, 7.06], [3.44, 0.63, 3.8], [5.55, 7.97, 7.76], [1.13, 8.79, 0.34], [4.75, 4.85, 1.1], [3.89, 10.15, 0.87], [3.27, 8.76, 6.99], [7.63, 6.28, 9.65], [5.58, 9.98, 9.65], [3.3, 2.36, 0.52], [6.39, 2.17, 6.23], [4.05, 3.73, 7.02], [5.0, 1.81, 8.78], [6.63, 5.23, 7.22], [1.75, 2.95, 4.38], [10.74, 4.83, 2.5], [2.88, 8.94, 4.53], [4.49, 6.66, 5.04], [10.75, 2.21, 9.64]], "Zr": [[4.02, 10.02, 8.35], [8.32, 2.41, 5.53], [3.8, 8.11, 0.26], [0.25, 4.1, 9.72], [5.11, 8.58, 5.65], [11.07, 0.72, 7.85], [8.71, 2.6, 10.57], [7.48, 5.93, 5.44], [9.89, 8.46, 7.63], [8.67, 4.55, 2.76], [11.22, 9.14, 2.15], [9.26, 6.68, 11.05], [9.34, 10.05, 10.51], [2.87, 6.88, 3.8], [5.24, 0.61, 4.97], [3.21, 4.18, 11.13], [10.07, 10.64, 5.11], [3.09, 2.18, 7.95], [6.25, 5.12, 11.13], [8.73, 5.01, 8.17], [1.43, 8.65, 6.05], [0.75, 5.97, 1.54], [1.81, 1.18, 5.13], [5.84, 3.47, 7.89], [6.64, 8.18, 9.39], [1.07, 7.77, 9.95], [3.45, 10.04, 2.87]]}}, "density": {"method": "The volume that VASP's r²SCAN+rVV10 gave after the learned potential's quench.", "known_error": "It was 4% from the measured density (root mean square) in 45 oxide glasses and dense films.", "g_per_cm3": 5.48}, "thermal_conductivity": {"method": "Calculated by the harmonic theory of Allen and Feldman, in r²SCAN+rVV10 without spin, by our plane-wave PAW DFT code. That relaxed the cell's atoms again at its volume, to 0.003 eV/Å, and found its force constants by perturbation theory, at 500 eV and Γ. They were interpolated to 4×4×4 wavevectors, with the long-ranged forces of the Born charges. A mode's diffusivity sums its couplings to the others by the heat flux, and we gave that sum's delta function a Gaussian's standard deviation of 1 meV, which is four spacings of the lower half of the modes. The modes have Bose–Einstein statistics, and the structure is frozen at every temperature. Anharmonicity, the long free paths of sound waves, any electrons' heat and a film's interfaces are left out.", "known_error": "It usually reads low, and it failed its check on films. For about 55 bulk oxide glasses at room temperature, it gave a median 0.8 of the measured value, and 0.65 to 1.1 for eight in ten. About a quarter of those were measured as diffusivities, which we multiplied by our own heat capacities. For 19 oxide and nitride films the median was 0.8 too, but that range was 0.5 to 1.6, and it predicted the changes between one laboratory's films no better than assuming none. In–Zn and In–Ga–Zn oxides read 0.45 to 0.75, and no oxide of Hf or Zr could be checked. Other temperatures are nearly unchecked, and the cold values can be much lower still, as Si₃N₄'s was at 100 K.", "at_300_k_w_per_m_k": 0.768, "along_x_y_and_z_at_300_k_w_per_m_k": [0.785, 0.716, 0.801], "by_temperature_w_per_m_k": {"100 K": 0.387, "150 K": 0.537, "200 K": 0.644, "250 K": 0.717, "300 K": 0.768, "400 K": 0.828, "500 K": 0.861, "600 K": 0.88}}, "dielectric_response": {"method": "Perturbation theory in r²SCAN+rVV10 by our DFT code, on a shifted 2×2×2 mesh, with the ions' part from the harmonic modes at Γ. One soft mode can dominate that part in a cell.", "known_error": "These weren't themselves checked against measurements. In 356 oxide cells both constants were a median 2% above those of a method in VASP, whose static constant erred by about 25% against measured oxides. That one was 1.6 to 1.8 times too high for five of nine films with much La or Zr, and only 0.4 to 0.6 of the four highest measured constants, those of Nb₂O₅, SrTa₂O₆, LaLuO₃ and a bismuth borate.", "electronic_dielectric_constant": 4.25, "static_dielectric_constant": 23.0, "mean_born_charges_e": {"Ba": 2.84, "O": -2.54, "Zr": 4.98}}, "run_times": ["r²SCAN+rVV10 relaxation, perturbation theory with a field and Allen–Feldman sums in our DFT code (99 atoms): 584 s on 16 vCPUs (AMD EPYC)."]}